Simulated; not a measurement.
{"material": "amorphous Ge₄₇Te₅₃", "family": "selector and phase-change alloys", "design": {"base": "Te", "second": "Ge", "second_percent": 47, "third": null, "third_percent": 0, "fourth": null, "fourth_percent": 0}, "nominal_atomic_percent": {"Ge": 47.0, "Te": 53.0}, "method": "A learned potential (a NEP) cooled 6 melts of about 100 atoms (starting temperature 1200 K) at 0.7 to 2.1 K/ps, under 0.3 GPa, and another, PET-MAD, annealed them. r²SCAN+rVV10 then relaxed each glass's atoms and volume at 0 K. The melts were cooled under a load, which was chosen to bring six trial glasses near their measured densities. So fast a quench leaves more disorder than a real glass has, and the composition may really crystallise or unmix. The cells were relaxed in r²SCAN+rVV10 at one k-point, without spin, first by VASP and then more tightly by our DFT code, which moved a cell's atoms by up to 0.73 Å. The density, the neighbours, the spectrum and HSE06's levels are our DFT code's, of the cells as it left them. The moduli, the formation energy and any dielectric constant are VASP's, of the cells as VASP had left them. A cell counts as relaxed if no force is over 0.15 eV/Å. A learned potential proposes how the ions follow a strain or a field, and directions in which it slides are pinned. That can leave one cell's modulus a fifth too high. The moduli are Voigt's averages, an upper bound. Neighbours are counted within 0.4 Å of the sum of their covalent radii but not across four-membered rings, and their means are over the atoms. The mean bond length averages each kind of bond's median. The formation energy is from the elements' crystals and molecules, whose runs had their own cutoff and k-meshes, with no correction. The electrons' responses are plain r²SCAN's. The spectrum is our DFT code's, of independent electrons on a 2×2×2 mesh, with the empty bands raised by HSE06's shift. Tauc's line is fitted where α is 100,000 to 400,000 per cm. The index is at 1550 nm, from that spectrum alone. The index leaves out the defects' absorption, below the Tauc gap or under 0.25 eV in r²SCAN. A nearly gapless cell's index can be a fifth from the others'. The gap between a cell's HSE06 levels is left out where its gap at Γ in r²SCAN+rVV10 is under 0.25 eV, as such a cell may have a lower state with spin. In plain r²SCAN the mean gap of the cells whose HSE06 gaps are given is 0.34 eV at Γ, but 0.16 eV on the spectrum's mesh, so a gap at Γ can overstate a cell's band gap.", "check_against_measurements": {"summary": "Against measurements on chalcogenide films and glasses, this method's mean error, and its root-mean-square error in a change, were: density 3% low and 4% (32 cases, and 1 with no value); Young's modulus 14% low and 20% (32 cases); index 7% high and 11% (18 cases); dielectric constant κ 4% high and 24% (8 cases, and 2 with no value); Tauc gap 22% low and 29% (27 cases). Over amorphous materials of all sorts, they were 1% high and 2% for 50 bond lengths, and 1% high and 13% for 53 coordination numbers. Between like materials the Tauc gap did no better than predicting no change. There were too few cases to judge dielectric constant κ. No formation energy or thermal conductivity was compared. The check didn't have our DFT code's relaxation, spectra and levels, so the errors with those are untested.", "properties": {"density": {"bar": "met", "least_change_taken_as_resolved": "10%"}, "Young's modulus": {"bar": "missed, with an error in a change of 20%, against a bar of 13% and 44% for predicting no change", "least_change_taken_as_resolved": "22%"}, "refractive index": {"bar": "missed, with an error in a change of 11%, against a bar of 3.5% and 22% for predicting no change", "least_change_taken_as_resolved": "13%"}, "mean bond length": {"bar": "missed, with an error in a change of 2.7% among films, against a bar of 2% and 22% for predicting no change", "least_change_taken_as_resolved": "4%"}, "mean coordination number": {"bar": "missed, with an error in a change of 13% (15% among films), against a bar of 10% and 69% for predicting no change", "least_change_taken_as_resolved": "17%"}}, "failed": {"Tauc gap, between like materials": "an error in a change of 29%, against a bar of 9% and 24% for predicting no change"}}, "density_g_per_cm3": {"mean": 5.524, "standard_error": 0.027, "cells": 6}, "youngs_modulus_gpa": null, "refractive_index": {"mean": 4.633, "standard_error": 0.042, "cells": 6}, "tauc_gap_ev": {"mean": 0.389, "standard_error": 0.044, "cells": 6}, "mean_coordination": {"mean": 2.953, "standard_error": 0.027, "cells": 6}, "mean_bond_length_angstrom": {"mean": 2.707, "standard_error": 0.006, "cells": 6}, "formation_energy_ev_per_atom": {"mean": 0.062, "standard_error": 0.001, "cells": 6}, "reuss_lower_bound_on_youngs_modulus_gpa": null, "neighbours": {"Ge": {"Ge": {"number": 0.667, "median_distance_angstrom": 2.557}, "Te": {"number": 2.798, "median_distance_angstrom": 2.724}}, "Te": {"Ge": {"number": 2.481, "median_distance_angstrom": 2.724}}}, "spectrum": {"note": "Near and below the gap it includes the defect states that so fast a quench leaves. There one cell's transition can dominate, and so coarse a mesh can exaggerate it. Points that those lowest transitions dominate are left out.", "photon_energy_ev": [0.9, 1.4, 1.9, 2.4, 2.9, 3.4], "epsilon_2": [9.265, 11.901, 14.383, 16.387, 17.794, 17.425]}, "each_cells_hse06_gap_between_levels_at_gamma_ev": [0.468, 0.573, 0.617, null, 0.489, null], "hse06_shift_of_the_spectrum_ev": 0.246, "each_cells_refractive_index": [4.538, 4.542, 4.583, 4.686, 4.694, 4.803], "notes_on_the_results": {"why_null": "Values of youngs_modulus_gpa and reuss_lower_bound_on_youngs_modulus_gpa that aren't known to be sound are left out.", "remarks": ["3 of the 6 melts showed Bragg peaks at first, and ended amorphous only when cooled again, faster.", "Cell 1 gave no response to a field. As VASP had left it, its gap in r²SCAN is under 0.25 eV, which is too narrow for a finite field.", "Cell 2 gave no response to a field. As VASP had left it, its gap in r²SCAN is under 0.25 eV on the spectrum's finer mesh, which is too narrow for a finite field, and its response is left out.", "Cell 3 gave no response to a field. As VASP had left it, its gap in r²SCAN is under 0.25 eV, which is too narrow for a finite field.", "Cell 3 gave no elastic constants. The learned potential, which proposes the ions' moves, kept sliding into other minima.", "Cell 4 gave no response to a field. As VASP had left it, its gap in r²SCAN is under 0.25 eV, which is too narrow for a finite field.", "HSE06's highest filled and lowest empty levels at Γ may be a defect's.", "HSE06's shift is how much further apart it puts the six levels on each side of the gap, on average, than r²SCAN does.", "Tauc's line is fitted to the cells' mean r²SCAN spectrum of independent electrons, raised by HSE06's shift, where α is 100,000 to 400,000 cm⁻¹.", "The cells that have a spectrum have a mean density of 5.524 g/cm³.", "These cells' mean spectrum absorbs at the index's wavelength (α is about 80,000 cm⁻¹), so that figure is the real part."]}, "run_times": ["melt and quench on a learned NEP in LAMMPS, and an anneal on PET-MAD-S 1.6, 6 runs (100 atoms): 1,084 to 1,390 s each on 4 vCPUs (AMD EPYC, Intel Xeon).", "r²SCAN+rVV10 relaxation in our DFT code, 6 runs (100 atoms): 55 to 312 s each on 8 vCPUs (AMD EPYC, Intel Xeon).", "r²SCAN optical spectrum and HSE06 levels in our DFT code, 6 runs (100 atoms): 154 to 486 s each on 16 vCPUs (Intel Xeon)."]}